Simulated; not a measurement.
{"formula": "InSbSe", "space_group": "Pm", "property": "band gap under pressure", "method": {"name": "r²SCAN+rVV10, from cells of slightly less and more volume with the shape and atoms relaxed, at 0 K", "program": "dft", "known_error": "In our tests of r²SCAN on nine mostly stiff crystals without moments, the gap's dE/d ln V was on average 1.0 eV from the measured one and its dE/dP 7 meV per GPa, though a soft crystal's error per GPa can be many times that."}, "notes": ["Its molecules, chains or layers are only weakly bound to one another, so the modulus, and any slope per GPa, is rough.", "The slopes leave out spin–orbit coupling, which can change them.", "The remaining notes are on the crystal's structure and ground state.", "Without spin–orbit coupling, a narrow gap in r²SCAN+rVV10 of a compound of Sb, Te, Hg or Tl can be too wide as well as too narrow."], "caution": "Some of these results are doubtful; see the notes after them.", "structure": {"cell": {"a": 6.799, "b": 4.073, "c": 7.56, "beta": 106.9}, "sites": [["In", "1a", 0, 0, 0], ["In", "1b", 0.4662, 0.5, 0.0224], ["Sb", "1a", 0.2001, 0, 0.3854], ["Sb", "1b", 0.4986, 0.5, 0.401], ["Se", "1a", 0.5966, 0, 0.8639], ["Se", "1b", 0.0806, 0.5, 0.8069]], "relaxed_in": "r²SCAN+rVV10", "starting_structure": "a calculated one from the Alexandria database"}, "values": {"gap_slope_with_pressure_meV_per_GPa": 38.5, "gap_slope_with_log_volume_eV": -0.76, "least_direct_gap_slope_with_log_volume_eV": -0.34, "hydrostatic_bulk_modulus_GPa": 19.8}, "ground_state": {"method": "r²SCAN+rVV10", "program": "dft", "energy_above_hull_meV_per_atom": 28, "band_gap_eV": 1.06, "band_gap_with_spin_orbit_eV": 1.03, "magnetic_order": "none"}, "notes_on_the_results": {"notes": ["With 2% less and more volume (steps of 0.02 in ln V), and the shape and atoms relaxed, the pressure changes by +0.43 and −0.36 GPa, which is a bulk modulus of 19.8 GPa. Each 1% of volume changes a by 0.29%, b by 0.13% and c by 0.55%, and the angles too.", "The r²SCAN+rVV10 gap changes by +15 meV when squeezed and by −15 meV when stretched, so dE/d ln V is −0.76 eV and dE/dP is 38.5 meV per GPa.", "The least direct gap changes by +7 meV when squeezed and by −7 meV when stretched, so its dE/d ln V is −0.34 eV and its dE/dP is 17.1 meV per GPa.", "A slope of under 1 eV in the volume is within the method's error, so even its sign is unsure."]}, "run_times": {"this_property": ["r²SCAN+rVV10 relaxation in a fixed cell, 9 runs (6 atoms, 200 k-points): from 10 s (1 step) to 70 s (5 steps) on 16 vCPUs (AMD EPYC), summing to 5.7 min.", "r²SCAN+rVV10 single point with band energies, 3 runs (6 atoms, 50 k-points): from 16 s to 20 s (both of those: bands at 61 k-points) on 4 vCPUs (AMD EPYC), summing to 52 s.", "Together these used 95 vCPU-minutes."]}}